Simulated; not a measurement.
{"formula": "Sr2(CN2)Cl2", "space_group": "C2/m", "property": "relaxed structure and formation energy", "method": {"name": "r²SCAN", "program": "dft", "known_error": "On compounds other than oxides and halides in our tests, it missed measured formation enthalpies by 0.06 eV per atom and volumes by 1.6% on average. Its competing phases and elements may have used any of our builds. Put on one zero, their energies agreed within 0.13 meV per atom in nine of ten, but about one magnetic run in fifty ended in another state."}, "notes": ["A learned potential took the relaxation's first steps, and DFT finished it. No distortion of lower symmetry was looked for, except any that an order of spins or orbitals brings, so the crystal may be unstable against one.", "The hull is built from a list of measured and predicted phases of these elements, in the same method. Most of those were relaxed by a learned potential and then loosely by DFT, which in a few left the potential's cell as it was.", "Our list of phases has no other structure of this formula, so none was compared.", "The gap in r²SCAN is typically 20 to 30% too narrow, by our tests."], "values": {"formation_energy_eV_per_atom": -1.822, "energy_above_hull_meV_per_atom": 0, "cohesive_energy_eV_per_atom": 5.16, "band_gap_eV": 4.76, "gap_is_direct": false, "least_direct_gap_eV": 5.11, "density_g_per_cm3": 3.2, "volume_Å3_per_atom": 21.2, "magnetic_order": "none", "dimensions_of_bonding": 3, "is_polar": false, "nearest_neighbours_Å": {"C–N": 1.23, "Sr–N": 2.61, "Sr–Cl": 3.02}, "neighbours": {"Sr": "3 N (2 at 2.61 and 1 at 2.63 Å) and 4 Cl (3 at 3.02 and 1 at 3.03 Å)", "C": "2 N at 1.23 Å (180° apart)", "N": "1 C at 1.23 Å and 3 Sr (2 at 2.61 and 1 at 2.63 Å)", "Cl": "4 Sr (3 at 3.02 and 1 at 3.03 Å)"}, "shortest_distances_of_other_pairs_Å": {"Sr–C": 3.28}, "lowest_mixture_of_other_formulas": [{"formula": "SrCN2", "space_group": "Pnma", "share_of_atoms": 0.571, "formation_energy_eV_per_atom": -0.982, "structure_is_from": "the Materials Project"}, {"formula": "SrCl2", "space_group": "Fm-3m", "share_of_atoms": 0.429, "formation_energy_eV_per_atom": -2.853, "structure_is_from": "the Materials Project"}], "energy_above_that_mixture_meV_per_atom": -38}, "measured": ["Measured at an unlisted temperature: a = 9.623 Å, b = 4.251 Å, c = 7.250 Å and β = 97.84° (Liao and Dronskowski, Zeitschrift für anorganische und allgemeine Chemie 631, 496, 2005; COD 1534564). The relaxed volume is 1.0% larger. In the measured cell, the relaxed fractional coordinates put every atom within 0.01 Å of its measured place.", "Measured: volume 20.98 Å³/atom (diffraction)."], "structure": {"cell": {"a": 9.655, "b": 4.267, "c": 7.275, "beta": 97.98}, "sites": [["Sr", "4i", 0.3179, 0, 0.2284], ["C", "2a", 0, 0, 0], ["N", "4i", 0.1151, 0, 0.946], ["Cl", "4i", 0.37, 0, 0.6488]], "relaxed_in": "r²SCAN", "before_relaxation": {"source": "a measured one from the Crystallography Open Database", "space_group": "C2/m", "cell": {"a": 9.623, "b": 4.251, "c": 7.25, "beta": 97.84}, "sites": [["Sr", "4i", 0.3177, 0, 0.2292], ["C", "2a", 0, 0, 0], ["N", "4i", 0.1156, 0, 0.9458], ["Cl", "4i", 0.3704, 0, 0.6483]]}}, "notes_on_the_results": {"notes": ["Through its 3 N and 4 Cl, Sr shares edges with 7 Sr, and corners with 4 Sr. That count leaves out C.", "The formation energy is relative to fcc Sr (ferromagnetic in r²SCAN, unlike the real metal; the moments lower that metal by about 8 meV per Sr atom), graphite, N₂ molecules and Cl₂ molecules.", "The relaxed crystal is itself among the listed phases, one from the Materials Project, and the Materials Project or the COD lists a sample in its space group.", "No moments survive from a start with parallel spins.", "The band gap is indirect, from the zone-boundary point k = (1, 0, 0) to Γ. The least direct gap lies at the zone-boundary point k = (1, 0, 0). Here k is in the reciprocal axes of the conventional cell."]}, "run_times": {"relaxation_and_ground_state": ["r²SCAN single point, 2 runs (7 atoms): 8 s (240 k-points) and 10 s (72 k-points, spin-polarised) on 4 vCPUs (AMD EPYC).", "r²SCAN relaxation (7 atoms, 72 k-points, 4 steps): 10 s on 4 vCPUs (AMD EPYC).", "r²SCAN single point with band energies, 2 runs (7 atoms, 72 k-points): 5 s (bands at 10 k-points) and 12 s (bands at 141 k-points) on 4 vCPUs (AMD EPYC).", "Together these used 3.0 vCPU-minutes."]}}